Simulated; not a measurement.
{"material": "amorphous Si₇₁Ba₁₉P₁₀ oxide", "nominal_atomic_percent": {"Ba": 6.64, "O": 65.03, "P": 3.5, "Si": 24.83}, "how_its_cells_were_made": "The learned potential PET-MAD-S 1.6 cooled 6 melts of about 101 atoms (starting temperature 3800 to 4500 K) at 83 to 99 K/ps, with its pressure corrected to DFT's, to 45% of their starting temperature, and then to 300 K in a few ps. VASP, in r²SCAN+rVV10 without spin, then relaxed each glass's atoms and volume at 0 K. Springs kept the hot anions from pairing. So fast a quench leaves more disorder than a real glass has, and the composition may really crystallise or unmix.", "cell": "Number 2 of 6. One cell's values scatter about the glass's.", "atoms_in_the_cell": {"Ba": 6, "O": 66, "P": 4, "Si": 25}, "structure": {"method": "A learned potential's quench, last relaxed in r²SCAN+rVV10 by our DFT code.", "cubic_cell_side_angstrom": 11.335, "positions_angstrom": {"Ba": [[8.51, 3.1, 2.71], [10.53, 3.34, 6.84], [0.38, 0.18, 9.24], [2.31, 3.8, 10.24], [1.0, 5.54, 2.6], [8.13, 10.26, 5.6]], "O": [[5.54, 8.1, 3.41], [3.16, 8.19, 10.92], [5.86, 8.14, 6.52], [4.55, 2.24, 10.78], [4.09, 9.84, 2.24], [3.21, 8.43, 6.4], [1.02, 1.02, 0.17], [6.81, 5.36, 11.07], [5.27, 5.75, 7.5], [2.01, 2.74, 1.95], [2.01, 6.87, 4.79], [6.45, 9.57, 1.58], [0.12, 10.81, 4.12], [10.41, 7.96, 2.5], [2.95, 1.13, 3.88], [8.1, 7.19, 1.15], [4.47, 8.62, 8.69], [6.6, 1.16, 6.24], [5.26, 0.99, 8.54], [10.26, 10.53, 1.85], [8.19, 4.71, 9.16], [3.15, 3.74, 3.96], [3.06, 7.46, 2.08], [4.95, 10.42, 6.71], [1.89, 11.19, 6.04], [4.56, 2.31, 2.07], [5.32, 7.22, 0.63], [6.45, 5.78, 2.47], [5.96, 10.52, 3.89], [6.72, 3.15, 0.71], [10.67, 8.64, 0.07], [6.17, 0.63, 0.77], [6.32, 6.09, 5.09], [1.29, 9.33, 1.83], [10.17, 5.79, 7.91], [9.66, 9.7, 9.31], [2.6, 10.38, 9.41], [5.86, 3.51, 6.44], [8.22, 3.04, 5.74], [7.52, 10.32, 8.14], [6.76, 2.88, 9.56], [10.61, 10.93, 6.65], [0.77, 4.54, 4.98], [11.04, 1.61, 2.52], [0.02, 3.45, 0.7], [8.1, 7.48, 3.71], [3.1, 5.58, 0.39], [7.79, 6.59, 7.3], [0.83, 8.88, 5.8], [4.94, 10.1, 10.75], [4.36, 3.48, 8.53], [6.33, 2.59, 4.13], [3.28, 4.51, 6.36], [9.02, 0.59, 3.8], [10.96, 5.36, 10.39], [7.62, 10.21, 10.67], [8.87, 7.27, 9.67], [11.03, 2.92, 9.42], [4.02, 1.43, 6.28], [1.75, 2.43, 5.87], [1.43, 5.32, 8.4], [0.08, 7.65, 9.17], [8.99, 3.59, 11.21], [2.62, 9.19, 4.13], [9.63, 5.49, 2.64], [8.94, 0.7, 9.46]], "P": [[8.36, 10.68, 9.32], [5.54, 9.58, 2.84], [6.79, 2.61, 5.54], [2.15, 8.24, 5.29]], "Si": [[11.01, 9.15, 1.55], [6.67, 6.39, 0.93], [6.33, 6.6, 6.64], [8.69, 6.08, 8.56], [5.51, 2.1, 0.79], [6.26, 10.47, 0.19], [10.12, 8.27, 9.93], [7.51, 3.95, 10.57], [3.68, 7.03, 0.58], [5.29, 2.38, 9.33], [4.59, 8.92, 7.14], [2.66, 1.14, 5.48], [0.14, 6.03, 8.93], [10.39, 0.22, 3.12], [0.68, 2.05, 1.28], [2.71, 8.97, 2.51], [10.5, 3.79, 10.65], [3.7, 9.39, 9.93], [5.23, 0.63, 6.97], [4.64, 4.31, 7.15], [9.09, 6.96, 2.47], [6.59, 6.85, 3.69], [2.19, 3.94, 5.3], [0.43, 10.51, 5.69], [3.24, 2.45, 2.96]]}}, "density": {"method": "The volume that VASP's r²SCAN+rVV10 gave after the learned potential's quench.", "known_error": "It was 4% from the measured density (root mean square) in 45 oxide glasses and dense films.", "g_per_cm3": 3.09}, "thermal_conductivity": {"method": "Calculated by the harmonic theory of Allen and Feldman, in r²SCAN+rVV10 without spin, by our plane-wave PAW DFT code. That relaxed the cell's atoms again at its volume, to 0.003 eV/Å, and found its force constants by perturbation theory, at 500 eV and Γ. They were interpolated to 4×4×4 wavevectors, with the long-ranged forces of the Born charges. A mode's diffusivity sums its couplings to the others by the heat flux, and we gave that sum's delta function a Gaussian's standard deviation of 1.4 meV, which is four spacings of the lower half of the modes. The modes have Bose–Einstein statistics, and the structure is frozen at every temperature. Anharmonicity, the long free paths of sound waves, any electrons' heat and a film's interfaces are left out.", "known_error": "It usually reads low, and it failed its check on films. For about 55 bulk oxide glasses at room temperature, it gave a median 0.8 of the measured value, and 0.65 to 1.1 for eight in ten. About a quarter of those were measured as diffusivities, which we multiplied by our own heat capacities. For 19 oxide and nitride films the median was 0.8 too, but that range was 0.5 to 1.6, and it predicted the changes between one laboratory's films no better than assuming none. In–Zn and In–Ga–Zn oxides read 0.45 to 0.75, and no oxide of Hf or Zr could be checked. Other temperatures are nearly unchecked, and the cold values can be much lower still, as Si₃N₄'s was at 100 K.", "at_300_k_w_per_m_k": 0.691, "along_x_y_and_z_at_300_k_w_per_m_k": [0.685, 0.621, 0.766], "by_temperature_w_per_m_k": {"100 K": 0.37, "150 K": 0.491, "200 K": 0.578, "250 K": 0.642, "300 K": 0.691, "400 K": 0.76, "500 K": 0.804, "600 K": 0.834}}, "dielectric_response": {"method": "Perturbation theory in r²SCAN+rVV10 by our DFT code, on a shifted 2×2×2 mesh, with the ions' part from the harmonic modes at Γ. One soft mode can dominate that part in a cell.", "known_error": "These weren't themselves checked against measurements. In 356 oxide cells both constants were a median 2% above those of a method in VASP, whose static constant erred by about 25% against measured oxides. That one was 1.6 to 1.8 times too high for five of nine films with much La or Zr, and only 0.4 to 0.6 of the four highest measured constants, those of Nb₂O₅, SrTa₂O₆, LaLuO₃ and a bismuth borate.", "electronic_dielectric_constant": 2.46, "static_dielectric_constant": 5.95, "mean_born_charges_e": {"Ba": 2.61, "O": -1.68, "P": 3.49, "Si": 3.24}}, "run_times": ["r²SCAN+rVV10 relaxation, perturbation theory with a field and Allen–Feldman sums in our DFT code (101 atoms): 436 s on 16 vCPUs (AMD EPYC)."]}